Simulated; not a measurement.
{"formula": "K2BaOsO5", "space_group": "Immm", "property": "relaxed structure and formation energy", "method": {"name": "r²SCAN", "program": "dft", "known_error": "On oxides and halides in our tests, it missed measured formation enthalpies by 0.07 eV per atom and volumes by 1% on average. Its competing phases and elements may have used any of our builds. Put on one zero, their energies agreed within 0.13 meV per atom in nine of ten, but about one magnetic run in fifty ended in another state."}, "notes": ["A learned potential took the relaxation's first steps, and DFT finished it. No distortion of lower symmetry was looked for, except any that an order of spins or orbitals brings, so the crystal may be unstable against one.", "The values with spin–orbit coupling rest on a further run, with no atom moved and the spins started along c. All the others leave it out.", "The hull is built from a list of measured and predicted phases of these elements, in the same method. Most of those were relaxed by a learned potential and then loosely by DFT, which in a few left the potential's cell as it was.", "In our tests the cohesive energies of 22 transition metals missed by 0.4 eV per atom on average, and a compound carries its elements' errors in proportion.", "A label such as O1 counts that element's sites, in the structure's order.", "The formation energy is relative to bcc K, bcc Ba, hcp Os and O₂ molecules.", "Our list of phases has no other structure of this formula, so none was compared.", "Its gap is called direct or indirect in the zone of the magnetic cell, which is twice as large as the crystal's primitive cell and folds its bands.", "The magnetic orders were compared without spin–orbit coupling, which is strong on Os, and can change which is lowest.", "r²SCAN can choose the wrong magnetic order, or give one to a crystal that really has none."], "caution": "Some of these results are doubtful; see the notes after them.", "structure": {"cell": {"a": 3.883, "b": 5.896, "c": 12.534}, "sites": [["K", "4i", 0, 0, 0.2812], ["Ba", "2b", 0, 0.5, 0.5], ["Os", "2d", 0.5, 0, 0.5], ["O", "2c", 0.5, 0.5, 0], ["O", "8l", 0, 0.2688, 0.1069]], "relaxed_in": "r²SCAN", "before_relaxation": {"source": "a calculated one from the Alexandria database", "space_group": "Immm", "cell": {"a": 3.857, "b": 6.016, "c": 12.755}, "sites": [["K", "4i", 0, 0, 0.2801], ["Ba", "2b", 0, 0.5, 0.5], ["Os", "2d", 0.5, 0, 0.5], ["O", "2c", 0.5, 0.5, 0], ["O", "8l", 0, 0.2679, 0.1069]]}}, "values": {"formation_energy_eV_per_atom": -1.89, "energy_above_hull_meV_per_atom": 0, "cohesive_energy_eV_per_atom": 4.79, "band_gap_eV": 0.19, "gap_is_direct": false, "least_direct_gap_eV": 0.33, "density_g_per_cm3": 5.62, "volume_Å3_per_atom": 15.94, "magnetic_order": "antiferromagnetic", "kind_of_order_is_decided_in_this_method": true, "net_moment_μB_per_formula_unit": 0.0, "formation_energy_with_spin_orbit_eV_per_atom": -1.897, "band_gap_with_spin_orbit_eV": 0.24, "dimensions_of_bonding": 3, "is_polar": false, "nearest_neighbours_Å": {"Os–O": 1.91, "K–O": 2.7, "Ba–O": 2.84}, "neighbours": {"K": "7 O (2 at 2.70, 1 at 2.74 and 4 at 2.76 Å)", "Ba": "10 O (8 at 2.84 and 2 at 2.95 Å)", "Os": "6 O (4 at 1.91 and 2 at 1.94 Å) [OsO₆ octahedron]", "O1": "2 Os at 1.94 Å (180° apart), 2 K at 2.74 Å and 2 Ba at 2.95 Å", "O2": "1 Os at 1.91 Å, 3 K (1 at 2.70 and 2 at 2.76 Å) and 2 Ba at 2.84 Å"}, "shortest_distances_of_other_pairs_Å": {"K–Os": 3.36, "Ba–Os": 3.53, "K–K": 3.62, "Ba–Ba": 3.88, "Os–Os": 3.88}, "lowest_mixture_of_other_formulas": [{"formula": "K3OsO5", "space_group": "P3_121", "share_of_atoms": 0.4, "formation_energy_eV_per_atom": -1.593, "structure_is_by_analogy": true}, {"formula": "Ba5Os2O10", "space_group": "Cc", "share_of_atoms": 0.378, "formation_energy_eV_per_atom": -2.366, "structure_is_by_analogy": true}, {"formula": "K4OsO5", "space_group": "P-1", "share_of_atoms": 0.222, "formation_energy_eV_per_atom": -1.57, "structure_is_by_analogy": true}], "energy_above_that_mixture_meV_per_atom": -10}, "notes_on_the_results": {"notes": ["Through its 10 O, Ba shares faces with 2 Ba and 4 Os, and corners with 2 Ba. Through its 6 O, Os shares faces with 4 Ba, and corners with 2 Os (Os–O–Os 180°). That count leaves out K.", "The relaxed crystal is itself among the listed phases, one from Alexandria.", "Spin–orbit coupling changes the gap by at most a third, and on average narrows the direct gaps by under a third of the least one, so the bands are taken not to be inverted by it.", "Without a U, the gap in r²SCAN of a compound with moments on an open d shell can be several times too narrow."]}, "run_times": {"relaxation_and_ground_state": ["The learned potential PET-MAD, first guess at the structure, which DFT may not use (9 atoms): 14 s on 4 vCPUs (AMD EPYC).", "r²SCAN single point, 6 runs (9 atoms): from 12 s (192 k-points, light settings) to 34 s (240 k-points, spin-polarised, light settings) on 4 vCPUs (Intel Xeon), summing to 2.1 min.", "r²SCAN single point, 6 runs (spin-polarised): from 15 s (18 atoms, 96 k-points, light settings) to 24 s (18 atoms, 144 k-points, light settings) on 16 vCPUs (Intel Xeon), summing to 1.9 min.", "r²SCAN relaxation, 2 runs (spin-polarised): 24 s (18 atoms, 4×4×4 k-mesh, 5 steps) and 41 s (9 atoms, 320 k-points, 9 steps) on 16 vCPUs (Intel Xeon).", "r²SCAN single point with band energies, 3 runs (18 atoms, spin-polarised): from 13 s (48 k-points, bands at 11 k-points) to 42 s (135 k-points, bands at 151 k-points) on 16 vCPUs (Intel Xeon), summing to 84 s.", "r²SCAN+SOC single point with band energies, 2 runs (18 atoms, 48 k-points): 51 s (bands at 11 k-points) and 54 s (with a search for the band edges over many further k-points) on 16 vCPUs (Intel Xeon).", "Together these used 1.8 vCPU-hours."]}}